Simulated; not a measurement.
{"material": "amorphous SiO₂/largely crystalline HfO₂ with an oxide layer of 75% Na and 25% Ti", "family": "dipole layers between amorphous silica and largely crystalline hafnia", "design": {"dopant": "Ti", "codopant": "Na", "share": 75}, "added_cations_1e14_per_cm2": {"Na": 5.44, "Ti": 1.81}, "method": "Learned potentials made this structure. NEP89 quenched the two films, and PET-MAD relaxed them, and then, with every mass set to 25 u, melted the middle of the stack at 5000 K, held it at 3200 K for 4.5 ps, cooled it to 1400 K in 9 ps and then to 100 K, and relaxed it. r²SCAN at 500 eV (PAW, Γ point, dipole correction) then relaxed it for up to 12 steps, towards 0.12 eV/Å. Atoms tagged 0 stayed where the potentials put them, and those tagged 2 moved as one body. The undoped stacks' and crystalline oxides' values were calculated beforehand in the DFT code, with the same PAW files. A threshold shift is the vacuum step of a blank, which is the same stack with a layer of HfO₂, less this stack's.", "check_against_measurements": "This method missed its check: for six elements, differences between mean shifts were 0.32 V off, where 0.25 was allowed and predicting no change gives 0.44. That supports a large change's direction, and not its size. The other quantities are unchecked. No measured shift was compared for Na. Measured with Ti alone, in other stacks: about +0.25 V for 1 nm of its oxide (Maeng et al., Applied Physics Letters 96, 082905, 2010).", "limits": "There is no silicon channel, gate metal or fixed charge, and the layer was put at the interface by hand. The potentials have no explicit long-range electrostatics. PET-MAD's energies favour large dipoles more than r²SCAN's do, so it probably exaggerates differences between layers. The slab's free faces can set its gap. The melt's height is fixed by an assumed volume for each oxide, which the added thickness mostly repeats.", "note": "This is one small glass. Its step scatters from glass to glass by 0.6 to 1.2 V, depending on the layer, so only the mean of many is a prediction. A state's shares are as the DFT code divides it among the atoms, and another division would give other shares.", "zero_of_the_shifts": "The blank only adds HfO₂ to HfO₂, which should shift nothing, yet its vacuum step lies 0.26 ± 0.05 V from that of the stack with no layer, for an unknown cause. So the zero of these shifts is unsure by about that much, and those from the blank were mostly more negative than the measured ones.", "threshold_shift_of_all_cells_V": {"mean": -1.309, "standard_error": 0.075, "cells": 128, "mean_from_the_stack_with_no_layer": -1.045}, "r2SCAN": {"vacuum_step_hafnia_less_silica_eV": 0.381, "slab_gap_eV": 2.503, "highest_filled_state_shares": {"O": 0.95, "Si": 0.0, "Hf": 0.05, "Na": 0.0, "Ti": 0.0}, "lowest_empty_state_shares": {"O": 0.2, "Si": 0.0, "Hf": 0.03, "Na": 0.0, "Ti": 0.76}, "threshold_shift_V": -1.94, "largest_force_left_eV_per_angstrom": 0.087, "dopants": {"Na": {"effective_coordination_number": 4.35, "oxygen_bond_angstrom": 2.373, "share_of_its_oxygens_on_Si": 0.36, "share_of_its_oxygens_on_Hf": 0.8}, "Ti": {"effective_coordination_number": 4.41, "oxygen_bond_angstrom": 1.893, "share_of_its_oxygens_on_Si": 0.25, "share_of_its_oxygens_on_Hf": 0.75}}, "Si_O_Si_bridges": 45, "oxygens_on_one_Si": 6, "O_O_bonds": 0}, "structure_from_the_learned_potentials": {"cell_angstrom": [10.5, 10.5, 28.0], "elements": "O O Si O O O O Si Si O O Si O O O Si O O Si Si Si O O Si O O O Si O O Si Si O O O O O Si Si O O O Si Si O O Si O O Si O O O O O O O O O Si O Si Si O O O O Si Si O O Si O Hf O Hf O Hf Hf O O Hf Hf O O O O Hf O O O O O O O Hf O Hf O Hf O Hf O O Hf O O Hf O O O Hf O Hf O O O O O Hf O O O Hf O O O O Hf Hf O Hf Hf Hf O O O Hf O O O O O Hf O O O Na Na O O O Na O Na Ti Na Ti Na", "tags": "011101000101001110010010000011001100010010101110111010100001101011110111112211121121222211222112111112122111222222221111121112121221121222211222111111111111111", "positions_angstrom": [[2.293, 9.936, 7.045], [7.864, 0.369, 9.706], [7.636, 8.046, 11.628], [2.402, 6.038, 10.315], [10.026, 10.475, 7.25], [0.573, 6.094, 12.302], [7.614, 9.796, 5.941], [3.198, 8.731, 6.45], [0.568, 2.601, 8.518], [2.538, 10.492, 11.214], [9.346, 1.275, 5.153], [4.116, 10.07, 11.513], [1.461, 1.271, 8.526], [9.196, 4.045, 5.284], [6.401, 7.245, 12.439], [6.709, 6.151, 9.588], [9.054, 7.603, 12.232], [6.15, 9.936, 8.097], [1.002, 10.329, 7.944], [7.454, 3.816, 11.506], [3.392, 6.002, 7.327], [3.493, 7.612, 7.603], [9.066, 5.958, 14.341], [0.441, 7.893, 5.65], [5.853, 1.203, 6.135], [0.282, 7.858, 7.292], [1.754, 5.787, 7.393], [6.083, 5.442, 6.592], [7.476, 4.829, 10.21], [5.133, 0.231, 10.398], [0.398, 6.431, 8.102], [9.341, 2.633, 6.074], [5.252, 6.272, 10.306], [3.554, 3.835, 10.896], [2.081, 8.043, 5.378], [0.166, 2.857, 6.976], [4.703, 9.292, 5.969], [2.84, 4.572, 9.638], [6.062, 10.117, 6.48], [10.09, 9.16, 5.069], [3.789, 3.657, 13.637], [6.029, 2.026, 8.596], [4.956, 7.02, 11.695], [9.2, 10.286, 5.845], [0.96, 9.411, 9.265], [1.488, 3.774, 9.2], [1.072, 9.87, 10.802], [9.614, 5.577, 7.506], [10.229, 0.328, 11.074], [4.321, 4.295, 12.26], [9.766, 2.347, 9.449], [6.267, 6.156, 8.035], [4.616, 10.443, 12.985], [4.55, 5.86, 6.125], [0.24, 7.7, 14.491], [10.116, 6.56, 5.138], [7.469, 5.895, 5.819], [5.995, 3.833, 6.596], [8.076, 2.392, 7.053], [6.288, 0.532, 9.276], [7.29, 9.534, 12.083], [9.087, 5.544, 5.93], [9.002, 1.289, 10.414], [3.85, 4.76, 8.296], [1.186, 8.349, 11.479], [4.137, 8.395, 11.497], [7.519, 7.499, 10.086], [1.08, 6.795, 10.922], [6.465, 2.39, 7.078], [7.982, 2.281, 11.265], [0.089, 6.643, 9.658], [9.971, 6.823, 13.295], [6.404, 4.59, 19.189], [8.299, 4.43, 18.462], [4.694, 0.521, 20.922], [8.186, 1.783, 22.501], [2.981, 6.482, 15.417], [4.614, 5.349, 18.593], [9.829, 9.476, 15.498], [6.432, 2.934, 22.929], [8.77, 0.32, 16.542], [0.016, 6.0, 15.992], [9.932, 4.368, 21.398], [10.084, 4.74, 19.27], [4.693, 5.77, 20.916], [9.939, 0.492, 22.875], [1.183, 0.526, 20.917], [4.688, 7.03, 22.498], [9.523, 2.708, 15.345], [8.739, 5.187, 16.623], [9.942, 8.183, 22.928], [8.189, 8.499, 21.114], [4.691, 8.497, 21.109], [5.602, 6.592, 17.356], [6.44, 0.66, 14.809], [4.687, 1.783, 22.501], [6.371, 9.656, 19.281], [1.225, 0.077, 18.735], [0.945, 4.835, 14.65], [4.723, 0.073, 18.67], [3.13, 6.83, 18.293], [1.184, 1.783, 22.499], [0.902, 10.193, 16.733], [1.183, 3.25, 21.108], [1.185, 7.034, 22.494], [1.264, 4.882, 17.186], [0.167, 7.243, 17.574], [6.4, 9.415, 13.967], [6.443, 0.492, 22.872], [4.686, 3.244, 21.106], [2.936, 5.741, 22.86], [9.939, 9.62, 21.401], [8.182, 5.776, 20.917], [2.935, 4.364, 21.395], [8.184, 3.249, 21.11], [1.178, 5.774, 20.914], [4.128, 9.576, 17.02], [5.755, 1.322, 17.444], [6.981, 3.478, 15.169], [2.253, 3.062, 17.916], [2.874, 9.598, 19.326], [2.936, 8.181, 22.926], [3.109, 1.495, 18.588], [4.164, 7.689, 16.545], [8.063, 8.709, 14.861], [6.437, 5.741, 22.874], [2.779, 4.482, 19.314], [6.436, 8.182, 22.931], [2.777, 4.503, 15.224], [6.442, 9.616, 21.403], [8.194, 0.525, 20.919], [1.29, 6.114, 18.827], [7.297, 1.715, 16.318], [6.435, 4.368, 21.4], [0.536, 1.938, 17.907], [9.934, 2.934, 22.928], [2.936, 0.491, 22.868], [8.188, 7.03, 22.502], [2.935, 2.932, 22.926], [3.886, 4.152, 17.017], [10.061, 9.7, 19.286], [1.188, 8.5, 21.104], [9.933, 5.742, 22.87], [2.939, 9.616, 21.401], [8.331, 4.2, 12.788], [2.05, 2.479, 15.848], [5.872, 3.807, 12.006], [2.533, 7.715, 13.567], [5.784, 1.903, 13.148], [4.135, 5.918, 12.555], [5.2, 8.122, 14.863], [0.082, 0.423, 14.479], [8.205, 8.244, 18.88], [8.17, 2.651, 17.926], [4.033, 0.823, 15.567], [8.557, 4.054, 14.637], [8.336, 0.631, 18.832], [0.406, 1.542, 15.967], [7.022, 6.66, 15.464]]}, "structure_after_r2SCAN": {"cell_angstrom": [10.5, 10.5, 28.0], "elements": "O O Si O O O O Si Si O O Si O O O Si O O Si Si Si O O Si O O O Si O O Si Si O O O O O Si Si O O O Si Si O O Si O O Si O O O O O O O O O Si O Si Si O O O O Si Si O O Si O Hf O Hf O Hf Hf O O Hf Hf O O O O Hf O O O O O O O Hf O Hf O Hf O Hf O O Hf O O Hf O O O Hf O Hf O O O O O Hf O O O Hf O O O O Hf Hf O Hf Hf Hf O O O Hf O O O O O Hf O O O Na Na O O O Na O Na Ti Na Ti Na", "tags": "011101000101001110010010000011001100010010101110111010100001101011110111112211121121222211222112111112122111222222221111121112121221121222211222111111111111111", "positions_angstrom": [[2.293, 9.936, 7.045], [7.877, 0.374, 9.676], [7.667, 8.03, 11.59], [2.416, 6.041, 10.285], [10.026, 10.475, 7.25], [0.586, 6.069, 12.262], [7.614, 9.796, 5.941], [3.198, 8.731, 6.45], [0.568, 2.601, 8.518], [2.559, 10.483, 11.203], [9.346, 1.275, 5.153], [4.139, 10.074, 11.517], [1.461, 1.271, 8.526], [9.196, 4.045, 5.284], [6.459, 7.195, 12.397], [6.722, 6.144, 9.582], [9.098, 7.607, 12.179], [6.15, 9.936, 8.097], [1.002, 10.329, 7.944], [7.482, 3.815, 11.483], [3.392, 6.002, 7.327], [3.493, 7.612, 7.603], [9.095, 5.97, 14.3], [0.441, 7.893, 5.65], [5.853, 1.203, 6.135], [0.282, 7.858, 7.292], [1.754, 5.787, 7.393], [6.083, 5.442, 6.592], [7.481, 4.805, 10.165], [5.14, 0.227, 10.384], [0.398, 6.431, 8.102], [9.341, 2.633, 6.074], [5.266, 6.282, 10.289], [3.574, 3.83, 10.878], [2.081, 8.043, 5.378], [0.166, 2.857, 6.976], [4.703, 9.292, 5.969], [2.845, 4.567, 9.638], [6.062, 10.117, 6.48], [10.09, 9.16, 5.069], [3.826, 3.631, 13.6], [6.029, 2.026, 8.596], [4.992, 7.017, 11.69], [9.2, 10.286, 5.845], [0.973, 9.41, 9.258], [1.491, 3.773, 9.19], [1.092, 9.867, 10.799], [9.614, 5.577, 7.506], [10.241, 0.322, 11.058], [4.352, 4.292, 12.237], [9.768, 2.343, 9.442], [6.267, 6.156, 8.035], [4.637, 10.469, 12.977], [4.55, 5.86, 6.125], [0.304, 7.689, 14.414], [10.116, 6.56, 5.138], [7.469, 5.895, 5.819], [5.995, 3.833, 6.596], [8.076, 2.392, 7.053], [6.295, 0.534, 9.278], [7.301, 9.514, 12.037], [9.087, 5.544, 5.93], [9.009, 1.281, 10.412], [3.85, 4.76, 8.296], [1.214, 8.342, 11.458], [4.179, 8.398, 11.501], [7.55, 7.486, 10.046], [1.099, 6.79, 10.908], [6.465, 2.39, 7.078], [7.985, 2.267, 11.253], [0.096, 6.644, 9.65], [9.997, 6.816, 13.25], [6.506, 4.546, 19.09], [8.418, 4.4, 18.421], [4.826, 0.467, 20.822], [8.318, 1.729, 22.401], [2.98, 6.468, 15.355], [4.719, 5.29, 18.483], [9.905, 9.447, 15.449], [6.564, 2.88, 22.83], [8.874, 0.306, 16.483], [0.083, 5.986, 15.931], [10.064, 4.315, 21.299], [10.233, 4.673, 19.171], [4.825, 5.717, 20.817], [10.071, 0.438, 22.775], [1.314, 0.472, 20.818], [4.82, 6.976, 22.398], [9.554, 2.652, 15.261], [8.833, 5.128, 16.56], [10.073, 8.13, 22.828], [8.321, 8.445, 21.015], [4.822, 8.444, 21.01], [5.673, 6.53, 17.223], [6.519, 0.644, 14.773], [4.818, 1.729, 22.401], [6.5, 9.609, 19.17], [1.349, 0.029, 18.646], [0.948, 4.786, 14.578], [4.854, 0.04, 18.595], [3.229, 6.783, 18.206], [1.315, 1.73, 22.4], [1.012, 10.157, 16.63], [1.315, 3.196, 21.008], [1.317, 6.98, 22.395], [1.371, 4.862, 17.083], [0.238, 7.212, 17.516], [6.45, 9.402, 13.944], [6.574, 0.439, 22.773], [4.818, 3.191, 21.006], [3.067, 5.687, 22.76], [10.07, 9.567, 21.302], [8.313, 5.722, 20.818], [3.066, 4.31, 21.296], [8.315, 3.196, 21.01], [1.309, 5.72, 20.815], [4.277, 9.535, 16.934], [5.867, 1.318, 17.381], [7.049, 3.459, 15.081], [2.316, 3.023, 17.849], [3.002, 9.556, 19.224], [3.068, 8.127, 22.826], [3.21, 1.455, 18.459], [4.22, 7.647, 16.476], [8.108, 8.69, 14.818], [6.568, 5.687, 22.774], [2.888, 4.441, 19.218], [6.568, 8.129, 22.832], [2.786, 4.485, 15.178], [6.573, 9.562, 21.304], [8.326, 0.472, 20.82], [1.398, 6.075, 18.748], [7.403, 1.715, 16.258], [6.566, 4.314, 21.301], [0.611, 1.88, 17.831], [10.065, 2.881, 22.828], [3.068, 0.438, 22.768], [8.319, 6.977, 22.402], [3.067, 2.879, 22.826], [3.952, 4.095, 16.917], [10.189, 9.651, 19.185], [1.32, 8.447, 21.004], [10.064, 5.688, 22.77], [3.071, 9.563, 21.301], [8.401, 4.234, 12.713], [2.08, 2.459, 15.775], [5.904, 3.811, 11.984], [2.583, 7.77, 13.556], [5.749, 1.964, 13.231], [4.162, 5.911, 12.532], [5.221, 8.078, 14.75], [0.123, 0.376, 14.398], [8.34, 8.249, 18.764], [8.281, 2.636, 17.857], [4.096, 0.856, 15.584], [8.631, 4.037, 14.579], [8.472, 0.611, 18.746], [0.457, 1.5, 15.905], [7.07, 6.618, 15.387]]}, "run_times": ["melt and quench of 2 cells with the learned potential PET-MAD, 64 runs (159 atoms): 2,550 to 6,234 s each on 4 vCPUs (AMD EPYC, Intel Xeon).", "r²SCAN relaxation, 128 runs (159 atoms): 99 to 938 s each on 16 vCPUs (AMD EPYC, Intel Xeon).", "HSE06 single point, 4 runs (159 atoms): 542 to 815 s each on 16 vCPUs (AMD EPYC, Intel Xeon)."]}